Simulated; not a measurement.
{"material": "amorphous Zr₆₉Mg₃₁ oxide", "nominal_atomic_percent": {"Mg": 11.52, "O": 62.83, "Zr": 25.65}, "how_its_cells_were_made": "The learned potential PET-MAD-S 1.6 cooled 6 melts of about 101 atoms (starting temperature 3500 to 3900 K) at 76 to 250 K/ps, with its pressure corrected to DFT's, to 45% of their starting temperature, and then to 300 K in a few ps. VASP, in r²SCAN+rVV10 without spin, then relaxed each glass's atoms and volume at 0 K. Springs kept the hot anions from pairing. So fast a quench leaves more disorder than a real glass has, and the composition may really crystallise or unmix.", "cell": "Number 6 of 6. One cell's values scatter about the glass's.", "atoms_in_the_cell": {"Mg": 12, "O": 64, "Zr": 26}, "structure": {"method": "A learned potential's quench, last relaxed in r²SCAN+rVV10 by our DFT code.", "cubic_cell_side_angstrom": 10.67, "positions_angstrom": {"Mg": [[1.44, 10.55, 2.84], [8.84, 6.35, 1.33], [0.16, 3.79, 8.44], [5.78, 5.17, 7.67], [9.94, 1.83, 0.89], [0.21, 4.47, 0.46], [7.71, 7.3, 5.16], [8.85, 0.9, 3.84], [4.18, 2.18, 2.86], [7.84, 10.33, 6.69], [3.83, 9.96, 1.04], [0.91, 6.73, 7.85]], "O": [[1.21, 0.06, 6.94], [1.39, 1.46, 4.6], [2.74, 3.91, 3.82], [8.17, 0.08, 0.07], [0.58, 1.12, 10.33], [4.88, 6.92, 7.96], [9.9, 5.5, 7.71], [6.71, 8.9, 5.84], [9.54, 7.98, 4.88], [1.81, 9.5, 4.51], [10.55, 9.16, 10.6], [1.07, 7.07, 5.82], [9.99, 6.28, 10.39], [4.34, 9.64, 4.88], [6.78, 1.06, 7.65], [7.0, 0.79, 5.02], [1.41, 2.69, 7.21], [2.22, 8.73, 1.82], [0.59, 4.71, 5.0], [0.84, 2.93, 1.65], [2.83, 0.87, 1.9], [6.9, 7.89, 3.45], [9.51, 3.2, 10.01], [7.02, 3.58, 4.88], [7.69, 8.02, 0.79], [7.75, 10.36, 2.62], [3.46, 9.78, 7.24], [8.6, 5.57, 4.49], [10.28, 0.21, 2.37], [7.45, 6.14, 6.89], [4.46, 6.39, 3.16], [4.75, 8.87, 2.47], [9.59, 0.65, 8.16], [1.72, 5.72, 0.99], [5.46, 0.09, 10.64], [5.11, 8.09, 10.62], [2.7, 10.43, 9.85], [2.1, 7.42, 9.52], [8.07, 8.43, 8.64], [3.73, 3.41, 1.27], [2.2, 5.3, 7.53], [3.74, 7.15, 5.54], [9.84, 4.87, 2.42], [1.95, 6.46, 3.53], [7.04, 5.49, 9.69], [3.82, 2.16, 9.59], [4.07, 1.62, 7.19], [9.57, 10.58, 5.53], [4.6, 5.83, 0.79], [7.13, 5.44, 1.75], [0.1, 8.55, 7.87], [4.53, 4.66, 9.23], [5.42, 0.66, 2.6], [8.49, 2.23, 2.19], [6.97, 3.57, 7.48], [6.13, 3.16, 2.09], [9.41, 2.99, 7.26], [1.66, 3.71, 9.73], [10.16, 7.65, 2.18], [9.65, 2.61, 4.62], [4.29, 4.22, 6.45], [5.67, 9.48, 8.33], [4.32, 1.72, 4.77], [6.75, 2.53, 10.27]], "Zr": [[0.75, 3.17, 3.67], [0.3, 8.99, 5.92], [3.17, 5.13, 2.21], [3.13, 3.45, 8.09], [8.52, 6.52, 8.84], [5.84, 4.21, 0.25], [0.6, 10.3, 9.0], [10.57, 1.58, 6.34], [2.64, 5.41, 5.55], [2.31, 2.04, 0.27], [5.87, 7.23, 1.83], [6.77, 1.24, 1.32], [9.21, 9.43, 1.5], [8.45, 4.48, 6.24], [7.9, 3.98, 3.06], [3.26, 8.11, 3.71], [6.81, 9.24, 9.97], [3.02, 0.47, 5.67], [6.18, 9.84, 3.87], [3.95, 6.64, 9.64], [8.16, 2.19, 8.76], [1.03, 7.59, 0.6], [4.89, 8.49, 6.69], [4.33, 0.31, 8.79], [5.89, 2.23, 6.04], [10.53, 6.42, 4.04]]}}, "density": {"method": "The volume that VASP's r²SCAN+rVV10 gave after the learned potential's quench.", "known_error": "It was 4% from the measured density (root mean square) in 45 oxide glasses and dense films.", "g_per_cm3": 5.04}, "thermal_conductivity": {"method": "Calculated by the harmonic theory of Allen and Feldman, in r²SCAN+rVV10 without spin, by our plane-wave PAW DFT code. That relaxed the cell's atoms again at its volume, to 0.003 eV/Å, and found its force constants by perturbation theory, at 500 eV and Γ. They were interpolated to 4×4×4 wavevectors, with the long-ranged forces of the Born charges. A mode's diffusivity sums its couplings to the others by the heat flux, and we gave that sum's delta function a Gaussian's standard deviation of 1.2 meV, which is four spacings of the lower half of the modes. The modes have Bose–Einstein statistics, and the structure is frozen at every temperature. Anharmonicity, the long free paths of sound waves, any electrons' heat and a film's interfaces are left out.", "known_error": "It usually reads low, and it failed its check on films. For about 55 bulk oxide glasses at room temperature, it gave a median 0.8 of the measured value, and 0.65 to 1.1 for eight in ten. About a quarter of those were measured as diffusivities, which we multiplied by our own heat capacities. For 19 oxide and nitride films the median was 0.8 too, but that range was 0.5 to 1.6, and it predicted the changes between one laboratory's films no better than assuming none. In–Zn and In–Ga–Zn oxides read 0.45 to 0.75, and no oxide of Hf or Zr could be checked. Other temperatures are nearly unchecked, and the cold values can be much lower still, as Si₃N₄'s was at 100 K.", "cautions": ["Some of these results are doubtful; see the notes after them."], "at_300_k_w_per_m_k": 1.11, "along_x_y_and_z_at_300_k_w_per_m_k": [1.07, 1.16, 1.1], "by_temperature_w_per_m_k": {"100 K": 0.515, "150 K": 0.751, "200 K": 0.919, "250 K": 1.03, "300 K": 1.11, "400 K": 1.21, "500 K": 1.26, "600 K": 1.29}, "notes_on_the_results": {"cautions": ["In this cell, the Bragg reflections are near or over our limit for a glass, so there may be some crystalline order."]}}, "dielectric_response": {"method": "Perturbation theory in r²SCAN+rVV10 by our DFT code, on a shifted 2×2×2 mesh, with the ions' part from the harmonic modes at Γ. One soft mode can dominate that part in a cell.", "known_error": "These weren't themselves checked against measurements. In 356 oxide cells both constants were a median 2% above those of a method in VASP, whose static constant erred by about 25% against measured oxides. That one was 1.6 to 1.8 times too high for five of nine films with much La or Zr, and only 0.4 to 0.6 of the four highest measured constants, those of Nb₂O₅, SrTa₂O₆, LaLuO₃ and a bismuth borate.", "electronic_dielectric_constant": 4.3, "static_dielectric_constant": 20.2, "mean_born_charges_e": {"Mg": 2.17, "O": -2.43, "Zr": 4.99}}, "notes_on_the_results": {"remarks": ["1 of the 6 melts showed Bragg peaks at first, and ended amorphous only when cooled again, faster."]}, "run_times": ["r²SCAN+rVV10 relaxation, perturbation theory with a field and Allen–Feldman sums in our DFT code (102 atoms): 537 s on 16 vCPUs (AMD EPYC)."]}